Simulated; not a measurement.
{"formula": "Na3Li2TcO6", "space_group": "C2/m", "property": "band gap", "method": {"name": "HSE06, without phonons or spin–orbit coupling, but for the values that name the coupling", "program": "dft", "known_error": "In our tests on 25 oxides of early transition metals to which it gave 2 to 4 eV, HSE06 missed the measured gap, mostly an edge of absorption, by 0.4 eV on average, and was usually too wide."}, "notes": ["HSE06's band edges were sought on its k-mesh, at points where the ground state's bands lie at or near their edges, and where its own levels pointed to a narrower gap. So a place that symmetry doesn't fix is usually taken from those bands, and is only rough.", "Coordinates of k are in the reciprocal axes of the conventional cell."], "values": {"band_gap_eV": 2.66, "gap_type": "indirect", "valence_top_at": "near k = (0.33, 1, −0.12)", "conduction_bottom_at": "Γ", "least_direct_gap_eV": 2.75, "least_direct_gap_at": "zone-boundary point k = (0.5, 0.5, −0.5)", "band_gap_with_spin_orbit_eV": 2.65}, "structure": {"cell": {"a": 5.226, "b": 9.051, "c": 5.495, "beta": 108.38}, "sites": [["Na", "2a", 0, 0, 0], ["Na", "4g", 0, 0.3224, 0], ["Li", "4h", 0, 0.1669, 0.5], ["Tc", "2d", 0, 0.5, 0.5], ["O", "4i", 0.2738, 0, 0.7062], ["O", "8j", 0.218, 0.3511, 0.7048]], "relaxed_in": "r²SCAN", "starting_structure": "a calculated one from the Alexandria database"}, "ground_state": {"method": "r²SCAN", "program": "dft", "energy_above_hull_meV_per_atom": 12, "band_gap_eV": 1.74, "magnetic_order": "none"}, "notes_on_the_results": {"notes": ["The gap with spin–orbit coupling is HSE06's, less the 0.01 eV that the coupling takes from the gap in r²SCAN on this structure."]}, "run_times": {"this_property": ["HSE06 single point with band energies (12 atoms, 84 k-points, bands at 7 k-points): 31 s on 16 vCPUs (Intel Xeon).", "r²SCAN+SOC single point with band energies (12 atoms, 84 k-points, with a search for the band edges over many further k-points): 13 s on 16 vCPUs (Intel Xeon).", "Together these used 12 vCPU-minutes.", "Of these, the runs added for a study of the band edges with spin–orbit coupling (methods run: r²SCAN+SOC) used 3.5 vCPU-minutes.", "A calculation may also rest on runs that weren't added for it."]}}